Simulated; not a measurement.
{"formula": "NiRu3Al4", "space_group": "Pmmm", "property": "optical response and colour of a metal", "method": {"name": "r²SCAN", "program": "dft", "known_error": "In our tests on 21 metals, its reflectance near 633 nm missed the measured one by 4 percentage points in the median, but by 19 to 28 in copper, TiN and AuAl₂, and in an earlier test by 38 in VN."}, "notes": ["The spectrum is that of independent particles, without local fields or spin–orbit coupling. The free electrons' damping isn't calculated, but taken as 0.1 eV. The transitions between bands are smeared by 0.1 eV, and their lifetimes, which would smooth peaks and dips, are left out.", "A reflectance is a flat surface's at normal incidence, and the colour is that of its mirror reflection in daylight. They and ε are means over polarisations. The film is free-standing and has that mean ε, and the sunlight is AM1.5G. The sphere is far smaller than the wavelength, and a value for a range is a mean over photon energy.", "The lowest plasmon is taken as the first energy at which ε₁ rises through zero with an ε₂ under 2, or under 5 if that zero is sharp. The strongest peak of energy loss can lie far higher. Over 8 eV ε₁ often grazes zero, so the plasmon can be many eV wide, and another zero could have counted. Its energy hasn't been tested against measurement."], "values": {"unscreened_plasma_energy_of_free_electrons_eV": 5.36, "least_unscreened_plasma_energy_over_polarisations_eV": 4.98, "polarisation_of_plasmon_and_onset": "along b", "lowest_plasmon_eV": 23.27, "interband_onset_eV": null, "reflectance_percent": {"450 nm": 46, "550 nm": 43, "633 nm": 45, "650 nm": 45}, "permittivity_at_633_nm": {"ε1": 0.64, "ε2": 13}, "interband_ε2": {"0.5 eV": 55, "0.75 eV": 36, "1 eV": 16, "1.25 eV": 10, "1.5 eV": 10, "2 eV": 12, "3 eV": 9.9, "5 eV": 5.5}, "colour_CIELAB": {"L*": 72, "a*": 2, "b*": -2, "C*": 3}, "sunlight_absorbed_by_an_opaque_piece_percent": 42, "daylight_through_a_10_nm_film_percent": 35, "width_of_hyperbolic_range_eV": 0.0, "absorption_of_a_small_sphere_in_water_um2_per_um3": {"400 to 700 nm": 20, "700 to 1350 nm": 9.2}, "mean_interband_ε2_from_800_to_2500_nm": 23}, "structure": {"cell": {"a": 3.009, "b": 4.14, "c": 8.295}, "sites": [["Ni", "1a", 0, 0, 0], ["Ru", "1c", 0, 0, 0.5], ["Ru", "2r", 0, 0.5, 0.2397], ["Al", "1f", 0.5, 0.5, 0], ["Al", "1h", 0.5, 0.5, 0.5], ["Al", "2s", 0.5, 0, 0.25]], "relaxed_in": "r²SCAN", "starting_structure": "a calculated one from the Alexandria database"}, "ground_state": {"method": "r²SCAN", "program": "dft", "energy_above_hull_meV_per_atom": 6, "magnetic_order": "none"}, "notes_on_the_results": {"notes": ["The free electrons' plasma energy is 5.36 eV (5.3 along a, 5.8 along b and 5.0 along c). The plasmon is given for light polarised along b, where the crystal conducts best. That polarisation's ε₁ first rises through zero at 1.77 eV, but with an ε₂ of 10 that is too damped to count as a plasmon. The lowest zero that is sharp, or has little loss, is the plasmon at 23.27 eV.", "Up to 8 eV, the mean ε₂ of the transitions between bands has local peaks of 13 at 2.6 eV and 9.5 at 6.9 eV. For light polarised along b, the ε₂ of the transitions between bands is already over 1 at 0.3 eV, the lowest energy that is looked at, so no onset is given. A clear window, in which it stays under 1 just above the plasmon, is looked for only where the plasmon lies under 5 eV.", "At 633 nm, by axis, ε is −0.25 + 16i along a, 0.87 + 12i along b and 1.3 + 11i along c. Depending on the polarisation, it reflects 50% along a, 43% along b and 42% along c, a contrast of 9 points by the unrounded values.", "Between 0.5 and 5 eV, a small sphere of it in water absorbs with its most prominent peak at 4.80 eV, where its cross-section for each volume is 51 μm² per μm³ and ε is 1.2 + 5.8i for the polarisation that absorbs most. The sphere's plasmon needs ε₁ near −3.5 and a small ε₂.", "From 2.57 eV to 2.87 eV, ε₁ is negative for one polarisation and positive for another, and that is the widest of several such stretches. But to count as hyperbolic it has to be larger in size than ε₂ in both, and no such range is 0.05 eV wide. Within that stretch it comes nearest at 2.72 eV, where ε is −1.1 + 13i along a, 1.5 + 13i along b and 0.29 + 12i along c."]}, "run_times": {"this_property": ["r²SCAN single point with independent-particle optics (8 atoms, 576 k-points, 54 empty bands): 24 min on 4 vCPUs (AMD EPYC)."]}}